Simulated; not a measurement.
{"formula": "C22H30N4O2", "space_group": "P-1", "property": "refractive index and optical absorption", "method": {"name": "r²SCAN+rVV10 by independent particles, moved to HSE06's gap, without excitons, local fields, phonons or spin–orbit coupling", "program": "dft", "known_error": "In our tests on three crystals of molecules or rare-gas atoms the refractive index was 6 to 9% too high, partly because their relaxed cells are denser than the measured ones."}, "notes": ["Local fields, which are strong in a molecule or a molecular ion, would lower the index most along its bonds, and can halve the birefringence, though they hardly changed a carbonate's.", "The onsets rest on HSE06's gap, which is too narrow in such crystals, and leave out excitons, which lower a real edge and so take back much of that error, or reverse it. In our two tests, that gap lay 0.3 and 0.4 eV above the measured edge of absorption.", "Coordinates of k are in the reciprocal axes of the conventional cell."], "caution": "The crystal's structure or ground state is in some doubt; see the notes after the results.", "structure": {"cell": {"a": 6.759, "b": 8.156, "c": 9.533, "alpha": 78.25, "beta": 68.61, "gamma": 82.96}, "sites": [["C", "2i", 0.0428, 0.1656, 0.0687], ["C", "2i", 0.0478, 0.4094, 0.1824], ["C", "2i", 0.0508, 0.456, 0.7478], ["C", "2i", 0.0623, 0.6931, 0.8632], ["C", "2i", 0.2116, 0.2004, 0.4773], ["C", "2i", 0.2522, 0.1588, 0.6276], ["C", "2i", 0.2708, 0.4148, 0.72], ["C", "2i", 0.2808, 0.6488, 0.8391], ["C", "2i", 0.3511, 0.864, 0.2532], ["C", "2i", 0.3819, 0.5139, 0.7686], ["C", "2i", 0.4016, 0.7556, 0.3877], ["H", "2i", 0.0407, 0.6181, 0.2861], ["H", "2i", 0.1036, 0.1439, 0.7246], ["H", "2i", 0.1192, 0.1045, 0.4683], ["H", "2i", 0.122, 0.3205, 0.4682], ["H", "2i", 0.2114, 0.1381, 0.0521], ["H", "2i", 0.216, 0.379, 0.1615], ["H", "2i", 0.1817, 0.8998, 0.2859], ["H", "2i", 0.2937, 0.8306, 0.9308], ["H", "2i", 0.3425, 0.0384, 0.6353], ["H", "2i", 0.3599, 0.2079, 0.3793], ["H", "2i", 0.3183, 0.639, 0.4267], ["H", "2i", 0.3466, 0.8203, 0.4862], ["H", "2i", 0.396, 0.7975, 0.1567], ["H", "2i", 0.4367, 0.9793, 0.2155], ["H", "2i", 0.4529, 0.5151, 0.2438], ["O", "2i", 0.3935, 0.7372, 0.8858], ["N", "2i", 0.0587, 0.9321, 0.9716], ["N", "2i", 0.3716, 0.2835, 0.6481]], "relaxed_in": "r²SCAN+rVV10", "starting_structure": "a measured one from the Crystallography Open Database"}, "values": {"refractive_index_at_long_wavelengths": 1.99, "electronic_permittivity": 3.96, "refractive_index_at_589_nm": 2.47, "refractive_index_at_589_nm_by_polarisation": {"at 38° from c": 1.57, "at 3° from a": 1.82, "at 25° from b": 3.54}, "birefringence_at_long_wavelengths": 0.978, "birefringence_at_589_nm": 1.974, "abbe_number": null, "onset_of_direct_absorption_at_1_per_μm_eV": 2.45, "onset_above_band_gap_eV": 0.01, "onset_of_direct_absorption_at_10_per_μm_eV": 2.45, "direct_absorption_at_589_nm_per_μm": 0, "efficiency_of_an_ideal_solar_cell_0.5_μm_thick_by_direct_absorption_percent": 13.0}, "ground_state": {"method": "r²SCAN+rVV10", "program": "dft", "energy_above_hull_meV_per_atom": 157, "magnetic_order": "none"}, "notes_on_the_results": {"notes": ["Every transition is moved up by 0.57 eV, which makes the least direct gap 2.45 eV, as in HSE06. That is also its band gap, to within 0.02 eV.", "The transition across r²SCAN+rVV10's least direct gap, at the zone-boundary point k = (0.5, 0.5, 0), is allowed: its Kane energy 2|p|²/m is 2.84 eV, as a mean over polarisations.", "Some polarisation reaches 1 per μm at 2.45 eV, and at 4.23 eV all of them do, a spread of 1.78 eV. The first polarisation lies at 20° from b and the last at 46° from b, 28° apart. In between, the strongest absorption falls back to 1.7 per μm, at 4.16 eV.", "Up to 9 eV, the mean ε₂, smoothed by 0.1 eV, has 6 peaks, of which the lowest in energy and the most prominent are 9.3 at 2.6 eV, 1.6 at 4.5 eV, 2.4 at 5.4 eV and 1.6 at 7.2 eV.", "The mean index rises by 0.2890 from 656 to 486 nm, for an Abbe number of 5.1, which doesn't count, since the crystal absorbs at or near those wavelengths.", "Sunlight (AM1.5G) offers 7.0 mA/cm² above the band gap of 2.44 eV, of which a film 500 nm thick on a mirror, with no reflection at its front, absorbs 6.6. With only the radiative loss of a perfect absorber with that gap, a film's efficiency would be 13.0%.", "The remaining notes are on the crystal's structure and ground state.", "Its volume ends 6% smaller than in the measured structure from which it began. The calculation leaves out thermal and zero-point expansion.", "In our tests on crystals of molecules, so narrow a gap in r²SCAN+rVV10 was typically 25 to 40% narrower than HSE06's, which may itself be too narrow."]}, "run_times": {"this_property": ["HSE06 single point with band energies (58 atoms, 24 k-points, bands at 7 k-points): 32 s on 32 vCPUs (Intel Xeon).", "r²SCAN+rVV10 single point with independent-particle optics (58 atoms, 45 k-points, 201 bands, k·p interpolation between the k-points): 62 s on 16 vCPUs (Intel Xeon).", "r²SCAN+rVV10 single point with independent-particle optics (58 atoms, 45 k-points, 1 k-point for the optics, 73 empty bands): 36 s on 16 vCPUs (Intel Xeon).", "Together these used 43 vCPU-minutes."]}}